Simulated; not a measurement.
{"formula": "Si", "crystal": "Si", "space_group": "Fd-3m", "property": "how much a point defect lowers the lattice thermal conductivity", "of": {"defect": "W on Si's site", "site": "8a (0.125, 0.125, 0.125)", "charge": -1, "unpaired_electrons": 1, "guest's_distance_from_that_site_in_r²SCAN_Å": 0.0, "masses_amu": {"W": 183.8, "Si": 28.1}, "1e20_per_cm3_as_percent_of_the_atoms": 0.2}, "series": ["Defects on Si's site in Si, at a charge of −1, as scatterers of heat", "W on Si's site in Si, at each charge, as a scatterer of heat", "W on Si's site in different crystals, at a charge of −1, as a scatterer of heat"], "method": {"programs": "VASP 6.6.1 for the forces, phono3py 4.13 for three-phonon scattering and the Boltzmann equation, FourPhonon 1.3 for four-phonon scattering, and our own scripts for the sum over the three lowest branches, isotope scattering (by Tamura's formula), relaxations, force constants and T-matrix", "steps": ["The defect's spin and starting structure were taken from a separate search of ours in VASP, among several structures. By that search's energies in r²SCAN, set against HSE06's band edges, this is its stable charge for Fermi levels from 1.09 to 1.14 eV above the valence-band top, in a gap of 1.14 eV.", "It was relaxed in r²SCAN in supercells of 64 and 216 sites, and from r²SCAN's structure in HSE06 and in PBEsol in 64, each at that method's own lattice constants, in a uniform background charge, with its spin held. Since one k-point can distort a defect in the small supercell, r²SCAN relaxed it there with 4 symmetric ones, and the force that one alone then leaves was taken out of the other two methods' relaxations. Its distances and stretching constants are given for the large supercell in r²SCAN, and for the small one in the other two. ", "In each of those, force constants were calculated for the guest and its first neighbours, and for any far-moved or spin-bearing atoms and their neighbours, by moves of ±0.02 Å, with symmetry used for equivalent atoms. In r²SCAN's small supercell that was done for the nearest 17 atoms, out to about the second neighbours, and every method takes the outer ones' part from there. HSE06 and PBEsol take the change from the small supercell to the large one from r²SCAN. Further out, to about 11 Å, the change in the force constants comes from the defect's strain and the pure crystal's third-order constants.", "Each phonon's rate of scattering is the T-matrix's, which holds to all orders for one defect in an endless crystal (after Mingo and others, 2010). It's averaged over the defect's orientations, multiplied by the concentration, and added to the phonon's other rates. A rate that is given for a frequency is a weighted mean over the phonons within about 12% of it, each scaled to it as the fourth power (or within about 20% and as the square, for the pure crystal's). So near a sharp resonance it can be far from the rate at that very frequency. Mass and bonds interfere, so their separate parts don't add up to the whole. A resonance here is a frequency at which one scattering channel's phase shift rises through an odd multiple of π/2, where that channel scatters as strongly as it can. It may be sharp or very broad, and is counted only if the shift goes on by at least 0.1π before it falls back. The shifts are found with the crystal's spectrum smoothed over about 0.2% of its highest frequency, so a resonance that needs a sharper feature of that spectrum, such as a flat band's edge, isn't counted. In 200 tests on coarser grids of frequencies and wavevectors, 96% gave the same result within 3%. In the others the lowest resonance moved by up to 60%, or was found on only one grid.", "The pure crystal was relaxed in each method, at 0 K and with no thermal expansion. HSE06's was relaxed in r²SCAN with the hybrid's change in the forces and stress added, as found in a supercell of 64 atoms.", "Its harmonic force constants come from moving each atom by ±0.02 Å, in r²SCAN in a supercell of 216 atoms. HSE06's and PBEsol's are those, plus the method's own difference from r²SCAN in 64 atoms. Each supercell has one k-point, away from Γ, and a cutoff of 420 eV.", "Its third- and fourth-order constants were fitted to the forces in small, randomly shaken supercells, in r²SCAN and in PBEsol. HSE06 has no fit of its own. It takes r²SCAN's, with the third order multiplied by 1.02, the ratio of the two methods' cubic forces in one shaken supercell.", "The conductivity is the lattice's alone, with three-phonon, four-phonon and natural isotope scattering, and is a mean over directions unless one is named. Relaxation times were summed over a mesh of 29,791 wavevectors, except in the three lowest branches, which our own script summed over 6,000 distinct ones that crowd towards Γ. There the three- and four-phonon rates are interpolated, with the three-phonon ones near Γ calculated on meshes two and four times as fine. For longer waves than were calculated, both are taken to fall as the square of the frequency. What the full solution of the Boltzmann equation adds to the relaxation times' result was taken from a mesh of 9,261 wavevectors, and the tunnelling between branches was added."], "known_error": "This method missed our pass mark against measurements at 300 K. For 11 impurities that give few free carriers, r²SCAN's added thermal resistivity is typically off by a factor of 1.6, either way, where the mark was 1.5. The worst three are off by 2.5 to 3, and the conductivity itself typically by 22%. Of 21 pairs of their samples that differ clearly, 15 are in the right order. A twelfth impurity gave no result. It's much worse for dopants that give free carriers. For five in Si, 3C-SiC and GaN, the measured added resistivity is typically four times r²SCAN's, and can be far more, probably because the carriers' own scattering is left out. So these values aren't those of a crystal with that many free carriers. The change in the force constants is cut off beyond the nearest atoms, in every method alike. Against r²SCAN's own forces for a frozen sound wave, on ten dopants, that put the bonds' part of the scattering off by about 10% in the middle of the acoustic band, and by a typical factor of 1.5 (2.7 at worst) at the lowest frequencies tested, either way. Against published calculations of 12 defects, r²SCAN's added resistivity is within 40% for nine. For three shallow dopants it's about two to four times smaller than theirs, which we haven't explained."}, "results": {"r²SCAN": {"mean_conductivity_at_300_K_without_free_carriers_W_per_m_K": {"pure": 159, "1e17 per cm³": 157, "1e18 per cm³": 147, "1e19 per cm³": 112, "1e20 per cm³": 50.6, "1e21 per cm³": 13.5}, "defects_per_cm3_that_lower_it_by": {"a tenth": 1.5e+18, "half": 3.5e+19}, "with_1e20_defects_per_cm3": {"fall_at_300_K_percent": 68, "added_thermal_resistivity_at_300_K_m_K_per_kW": 13, "conductivity_at_300_K_with_part_of_the_scattering_W_per_m_K": {"the change of mass alone": 56.9, "the change of the bonds alone": 97.7}, "other_conductivities_W_per_m_K": {"at 200 K": {"pure": 285, "with_defects": 64.9}, "at 400 K": {"pure": 110, "with_defects": 42.5}, "at 600 K": {"pure": 67.1, "with_defects": 32.3}, "with boundaries that limit free paths to 20 nm, at 300 K": {"pure": 17.9, "with_defects": 12.6}, "with boundaries that limit free paths to 100 nm, at 300 K": {"pure": 46.2, "with_defects": 22.6}, "with boundaries that limit free paths to 1000 nm, at 300 K": {"pure": 95.0, "with_defects": 31.7}}, "below_which_half_of_the_heat_is_carried_by_relaxation_times_at_300_K": {"frequency_THz": {"pure": 3.1}, "free_path_nm": {"pure": 370}}, "mean_scattering_rates_of_phonons_at_300_K_per_ns": {"1 THz": {"by_their_mass_alone": 1.1, "in_the_pure_crystal": 0.95}, "1.5 THz": {"by_their_mass_alone": 9.5}, "2 THz": {"in_the_pure_crystal": 5.5}, "3 THz": {"by_their_mass_alone": 180, "in_the_pure_crystal": 14}, "4 THz": {"by_their_mass_alone": 78, "in_the_pure_crystal": 41}, "6 THz": {"by_their_mass_alone": 73, "in_the_pure_crystal": 53}}}, "lowest_resonance": {"frequency_THz": 2.2}, "the_guest's_neighbours": [{"to": "4 Si", "distance_Å": 2.41, "stretching_constant_eV_per_Å2": 11.1}], "Si's_neighbours_in_the_pure_crystal": [{"to": "4 Si", "distance_Å": 2.36, "stretching_constant_eV_per_Å2": 7.8}], "principal_stiffnesses_against_moving_that_atom_alone_eV_per_Å2": {"W": [17.3, 18.8, 18.8], "Si in the pure crystal": [13.8, 13.8, 13.8]}}, "HSE06": {"mean_conductivity_at_300_K_without_free_carriers_W_per_m_K": {"pure": 167, "1e17 per cm³": 165, "1e18 per cm³": 154, "1e19 per cm³": 117, "1e20 per cm³": 52.6, "1e21 per cm³": 14.0}, "defects_per_cm3_that_lower_it_by": {"a tenth": 1.4e+18, "half": 3.3e+19}, "with_1e20_defects_per_cm3": {"fall_at_300_K_percent": 69, "added_thermal_resistivity_at_300_K_m_K_per_kW": 13, "conductivity_at_300_K_with_part_of_the_scattering_W_per_m_K": {"the change of mass alone": 58.9, "the change of the bonds alone": 103}, "other_conductivities_W_per_m_K": {"at 200 K": {"pure": 302, "with_defects": 67.6}, "at 400 K": {"pure": 116, "with_defects": 44.2}, "at 600 K": {"pure": 70.9, "with_defects": 33.6}, "with boundaries that limit free paths to 20 nm, at 300 K": {"pure": 18.1, "with_defects": 12.8}, "with boundaries that limit free paths to 100 nm, at 300 K": {"pure": 46.6, "with_defects": 23.0}, "with boundaries that limit free paths to 1000 nm, at 300 K": {"pure": 97.0, "with_defects": 32.3}}, "below_which_half_of_the_heat_is_carried_by_relaxation_times_at_300_K": {"frequency_THz": {"pure": 3.0}, "free_path_nm": {"pure": 440}}, "mean_scattering_rates_of_phonons_at_300_K_per_ns": {"1 THz": {"by_their_mass_alone": 1.1, "in_the_pure_crystal": 0.88}, "1.5 THz": {"by_their_mass_alone": 9.3}, "2 THz": {"by_their_mass_alone": 94, "in_the_pure_crystal": 5.0}, "3 THz": {"by_their_mass_alone": 180}, "4 THz": {"by_their_mass_alone": 77, "in_the_pure_crystal": 39}, "6 THz": {"by_their_mass_alone": 72, "in_the_pure_crystal": 56}}}, "lowest_resonance": {"frequency_THz": 2.2}, "the_guest's_neighbours": [{"to": "4 Si", "distance_Å": 2.4, "stretching_constant_eV_per_Å2": 11.6}], "Si's_neighbours_in_the_pure_crystal": [{"to": "4 Si", "distance_Å": 2.35, "stretching_constant_eV_per_Å2": 8.1}], "principal_stiffnesses_against_moving_that_atom_alone_eV_per_Å2": {"W": [17.6, 19.8, 19.8], "Si in the pure crystal": [14.3, 14.3, 14.3]}}, "PBEsol": {"no_result": "Relaxed in PBEsol, in the small supercell, its highest filled level lies only 0.06 eV below the lowest empty one of that spin. Its vibrations would then mix those levels, which force constants don't describe."}}, "structure": {"host": {"cell_in_Å": {"r²SCAN": {"a": 5.44}, "HSE06": {"a": 5.432}, "PBEsol": {"a": 5.436}}, "sites_in_r²SCAN": [["Si", "8a", 0.125, 0.125, 0.125]], "origin_choice": 2, "starting_structure": "a measured one from the Crystallography Open Database"}, "the_guest's_place_in_r²SCAN_as_fractions_of_the_cell": [0.125, 0.125, 0.125], "nearby_atoms_in_r²SCAN_in_Å_from_the_guest_with_x_along_a_and_y_in_the_plane_of_a_and_b": [["W", 0.0, 0.0, 0.0], ["Si", 1.4, -1.38, 1.4], ["Si", 1.4, 1.38, -1.4], ["Si", -1.4, 1.38, 1.4], ["Si", -1.4, -1.38, -1.4], ["Si", -2.73, -0.01, 2.73], ["Si", 2.73, -0.01, -2.73], ["Si", -2.73, 0.01, -2.73], ["Si", 2.73, 0.01, 2.73], ["Si", -0.01, 2.74, 2.73], ["Si", -0.01, -2.74, -2.73], ["Si", -2.73, -2.74, -0.01], ["Si", 2.73, 2.74, -0.01], ["Si", 0.01, 2.74, -2.73], ["Si", -2.73, 2.74, 0.01], ["Si", 0.01, -2.74, 2.73], ["Si", 2.73, -2.74, 0.01]]}, "notes": {"on all the methods": ["These values are for this defect alone, spread at random, with no clusters or precipitates. The higher concentrations may be far more than the crystal can dissolve.", "A charged defect comes with free carriers or with other defects that balance its charge, and their own scattering is left out, as is any heat that carriers conduct. For a shallow dopant, the free carriers can scatter more than the dopant does.", "Scattering by the defect's spin, or by its hopping between equivalent distortions, is left out.", "Spin–orbit coupling is left out.", "In r²SCAN, the added resistivity at 1e20 per cm³ changes by 2.6% without the finest mesh of wavevectors, by relaxation times, and by 2% if the second neighbours' own force constants come from the strain alone.", "In the small supercell, one k-point leaves a force of up to 0.21 eV/Å in r²SCAN on the structure that was relaxed with several. So the defect feels its periodic images strongly there, and the other methods' differences from r²SCAN are less sure.", "The pure crystal's own force constants and scattering rates were calculated once beforehand, in 83 core-hours, which the runs below leave out.", "VASP prints its BRMIX warning once in a charged cell's first, rough run, since that starts from neutral atoms' density. That one is harmless."], "on r²SCAN": ["Its highest filled level lies only 0.24 eV below the lowest empty one of that spin. The force constants are sensitive to that gap, and phonons may also scatter by exciting the electrons, which is left out.", "Left free, it lost some of the symmetry of r²SCAN's structure in the small supercell, but gained only 2 meV by that. The single k-point lacks that symmetry too and is the likely cause, so it was relaxed again with the symmetry held, and that is the structure used."], "on HSE06": ["Force constants that should be equal differ from their mean by up to 0.75 eV/Å², or 5.3% of a host atom's stiffness, so they are rough."]}, "run_times": ["r²SCAN relaxation in VASP, 5 runs (64 to 216 atoms): 132 to 2,474 s each on 32 vCPUs (AMD EPYC, Intel Xeon).", "r²SCAN relaxation in VASP (64 atoms): 103 s on 16 vCPUs (Intel Xeon).", "r²SCAN force constants in VASP, 4 runs (64 atoms): 386 to 4,329 s each on 16 vCPUs (AMD EPYC, Intel Xeon).", "the change in the force constants, and the supercell's stability, 5 runs: 1 to 2 s each on 4 vCPUs (AMD EPYC).", "r²SCAN force constants in VASP, 2 runs (216 atoms): 2,255 to 3,788 s each on 32 vCPUs (AMD EPYC, Intel Xeon).", "the T-matrix, and the Boltzmann equation in phono3py, 2 runs: 306 to 456 s each on 16 vCPUs (AMD EPYC, Intel Xeon).", "the scattering's phase shifts, for any resonances, 2 runs: 71 s each on 16 vCPUs (Intel Xeon).", "HSE06 relaxation in VASP (64 atoms): 879 s on 16 vCPUs (Intel Xeon).", "HSE06 single point, with the orbitals' phases, in VASP (64 atoms): 302 s on 16 vCPUs (Intel Xeon).", "HSE06 force constants in VASP, 5 runs (64 atoms): 1,891 to 6,268 s each on 16 vCPUs (AMD EPYC, Intel Xeon).", "PBEsol relaxation in VASP, 3 runs (64 atoms): 50 to 381 s each on 16 vCPUs (AMD EPYC, Intel Xeon)."]}